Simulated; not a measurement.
{"material": "amorphous SiO₂/largely crystalline HfO₂ with an oxide layer of 75% Eu and 25% Rb", "family": "dipole layers between amorphous silica and largely crystalline hafnia", "design": {"dopant": "Rb", "codopant": "Eu", "share": 75}, "added_cations_1e14_per_cm2": {"Eu": 5.44, "Rb": 1.81}, "method": "Learned potentials made this structure. NEP89 quenched the two films, and PET-MAD relaxed them, and then, with every mass set to 25 u, melted the middle of the stack at 5000 K, held it at 3200 K for 4.5 ps, cooled it to 1400 K in 9 ps and then to 100 K, and relaxed it. r²SCAN in VASP at 420 eV (PAW, Γ point, dipole correction) then relaxed it for up to 12 steps, towards 0.12 eV/Å. Atoms tagged 0 stayed where the potentials put them, and those tagged 2 moved as one body. A threshold shift is the vacuum step of a blank, which is the same stack with a layer of HfO₂, less this stack's. The learned potential is poor for open 4f shells, so it melted Y in place of Eu, and only the DFT relaxation tells the two apart. There Eu is trivalent, with its 4f electrons held in the core, so their levels are left out of the gap. Our DFT code has no PAW file of Eu, Gd or Yb with 4f in the core, so VASP calculated these cells. The undoped ones are our DFT code's.", "check_against_measurements": "This method missed its check: for six elements, differences between mean shifts were 0.32 V off, where 0.25 was allowed and predicting no change gives 0.44. That supports a large change's direction, and not its size. The other quantities are unchecked. No measured shift was compared for Eu. No measured shift was compared for Rb.", "limits": "There is no silicon channel, gate metal or fixed charge, and the layer was put at the interface by hand. The potentials have no explicit long-range electrostatics. PET-MAD's energies favour large dipoles more than r²SCAN's do, so it probably exaggerates differences between layers. The slab's free faces can set its gap. The melt's height is fixed by an assumed volume for each oxide, which the added thickness mostly repeats.", "note": "This is one small glass. Its step scatters from glass to glass by 0.6 to 1.2 V, depending on the layer, so only the mean of many is a prediction. A state's shares are of its weight inside VASP's PAW spheres, and another division would give other shares.", "zero_of_the_shifts": "The blank only adds HfO₂ to HfO₂, which should shift nothing, yet its vacuum step lies 0.26 ± 0.05 V from that of the stack with no layer, for an unknown cause. So the zero of these shifts is unsure by about that much, and those from the blank were mostly more negative than the measured ones.", "threshold_shift_of_all_cells_V": {"mean": -0.809, "standard_error": 0.083, "cells": 127, "mean_from_the_stack_with_no_layer": -0.547}, "r2SCAN": {"vacuum_step_hafnia_less_silica_eV": -1.326, "slab_gap_eV": 4.429, "highest_filled_state_shares": {"O": 0.94, "Si": 0.0, "Hf": 0.0, "Rb": 0.0, "Eu": 0.05}, "lowest_empty_state_shares": {"O": 0.21, "Si": 0.0, "Hf": 0.72, "Rb": 0.0, "Eu": 0.06}, "threshold_shift_V": -0.451, "largest_force_left_eV_per_angstrom": 0.175, "dopants": {"Eu": {"effective_coordination_number": 5.05, "oxygen_bond_angstrom": 2.313, "share_of_its_oxygens_on_Si": 0.52, "share_of_its_oxygens_on_Hf": 0.67}, "Rb": {"effective_coordination_number": 7.54, "oxygen_bond_angstrom": 2.978, "share_of_its_oxygens_on_Si": 0.62, "share_of_its_oxygens_on_Hf": 0.56}}, "Si_O_Si_bridges": 40, "oxygens_on_one_Si": 16, "O_O_bonds": 0}, "structure_from_the_learned_potentials": {"cell_angstrom": [10.5, 10.5, 30.0], "elements": "O O Si O Si Si Si O O O O Si O O O O O O O Si O Si O Si O Si Si O O Si O Si O O O O O Si O O Si O Si Si O O Si O O O O Si Si O O O Si O Si O O O O O O O O Si O Si Si O O O O O Hf O O Hf Hf Hf O O Hf O O O O O Hf O O Hf Hf Hf Hf O O O O O Hf O Hf O O O Hf O O O O O O O Hf Hf Hf Hf Hf O Hf Hf O O O O O O Hf O O Hf O O O Hf O O Hf O O O O Rb O Eu Eu O O Eu O O Eu O O Eu O Eu O Rb", "tags": "101011100100100101101010100100100100001110111010000001001110011101100010112121111111211222211212121111211221211222221111112121111111211112211111111111111111111111", "positions_angstrom": [[3.682, 1.251, 10.092], [4.858, 1.587, 7.772], [5.85, 5.622, 10.262], [4.294, 5.002, 6.851], [7.922, 6.189, 14.87], [4.848, 0.411, 10.896], [4.099, 7.93, 10.205], [9.667, 4.363, 6.255], [8.791, 8.791, 8.398], [8.091, 7.259, 13.678], [9.619, 6.216, 7.918], [8.195, 3.984, 6.876], [4.747, 4.556, 10.781], [8.882, 0.385, 5.304], [7.023, 5.058, 6.52], [9.932, 4.68, 10.464], [2.601, 3.229, 6.039], [6.361, 0.924, 10.608], [8.307, 2.646, 11.0], [2.325, 1.642, 6.14], [5.295, 7.029, 10.873], [7.65, 1.052, 6.15], [2.698, 7.835, 11.031], [9.894, 7.629, 8.655], [6.181, 0.133, 15.696], [5.708, 5.776, 7.108], [1.197, 8.036, 6.379], [0.686, 6.493, 12.284], [0.794, 8.129, 7.976], [0.125, 5.529, 6.825], [3.586, 9.344, 15.922], [8.999, 10.402, 8.404], [2.305, 1.253, 7.743], [4.685, 9.422, 10.334], [0.942, 1.291, 5.397], [7.701, 0.554, 7.702], [5.988, 5.991, 8.695], [3.509, 1.893, 8.65], [8.318, 0.04, 12.205], [0.655, 9.072, 12.5], [3.444, 4.439, 11.765], [0.524, 9.231, 5.526], [4.741, 10.382, 16.397], [3.924, 1.899, 13.283], [0.297, 3.929, 12.773], [8.339, 3.732, 8.473], [0.592, 4.984, 11.596], [3.242, 3.494, 8.659], [4.696, 9.592, 7.216], [5.389, 7.23, 6.446], [7.774, 2.646, 6.097], [4.857, 0.524, 6.514], [4.173, 8.086, 7.123], [7.333, 5.07, 10.648], [3.883, 7.493, 8.617], [3.593, 0.827, 5.531], [8.48, 4.031, 10.104], [4.402, 0.557, 12.447], [1.691, 7.835, 12.33], [1.544, 5.079, 7.485], [6.196, 0.616, 5.616], [9.445, 5.749, 15.379], [3.514, 5.315, 13.115], [9.832, 7.567, 10.253], [0.556, 6.672, 5.758], [9.068, 0.507, 9.877], [2.065, 4.762, 10.937], [10.387, 0.167, 5.884], [2.803, 8.039, 6.263], [2.924, 4.26, 7.254], [7.954, 1.023, 11.001], [10.269, 0.291, 7.494], [5.112, 2.682, 21.405], [8.605, 1.003, 21.909], [6.186, 4.467, 22.872], [2.017, 8.98, 18.012], [1.911, 6.213, 23.849], [5.133, 6.234, 21.478], [2.672, 1.589, 14.281], [1.633, 6.225, 20.157], [7.008, 5.988, 18.087], [2.35, 2.346, 16.132], [2.637, 3.102, 18.105], [8.586, 7.842, 21.845], [9.596, 0.964, 23.627], [7.792, 2.735, 20.233], [8.474, 2.063, 15.31], [6.184, 0.966, 22.88], [8.382, 2.714, 23.974], [3.241, 7.965, 23.811], [7.074, 6.219, 22.254], [5.228, 9.482, 17.755], [2.874, 4.388, 15.94], [1.911, 9.71, 23.853], [4.185, 7.981, 21.961], [7.074, 2.715, 22.255], [1.893, 2.831, 19.944], [8.38, 6.208, 23.97], [7.773, 9.73, 20.325], [0.745, 7.973, 20.699], [3.302, 8.027, 20.001], [2.754, 0.932, 20.117], [9.598, 4.465, 23.614], [8.075, 7.834, 18.305], [8.898, 0.96, 19.84], [3.237, 0.962, 23.8], [0.16, 2.706, 22.911], [2.256, 6.143, 18.25], [7.074, 9.716, 22.258], [8.6, 4.477, 21.908], [2.671, 6.227, 21.984], [8.38, 9.71, 23.98], [0.159, 6.212, 22.914], [0.158, 9.71, 22.922], [6.184, 7.966, 22.881], [0.871, 4.46, 24.687], [4.191, 4.484, 21.96], [4.093, 0.945, 21.985], [3.817, 7.994, 17.856], [9.141, 4.387, 19.903], [3.862, 4.868, 17.802], [7.601, 5.899, 20.132], [9.596, 7.965, 23.623], [9.246, 8.135, 19.925], [3.239, 4.466, 23.799], [5.118, 9.758, 21.395], [0.32, 3.208, 16.14], [2.658, 9.695, 21.985], [7.149, 6.887, 16.151], [5.751, 4.204, 17.386], [2.922, 6.193, 14.826], [5.101, 6.471, 18.596], [0.871, 0.965, 24.696], [9.73, 1.269, 16.618], [10.191, 6.298, 19.197], [10.288, 9.947, 19.558], [10.407, 2.3, 19.352], [1.91, 2.711, 23.847], [0.87, 7.959, 24.694], [8.264, 0.785, 17.923], [1.814, 9.553, 19.933], [3.326, 4.506, 20.032], [8.585, 4.624, 17.972], [2.65, 2.74, 21.955], [4.185, 1.405, 16.641], [0.994, 1.259, 11.525], [3.31, 2.875, 12.144], [7.61, 9.184, 16.611], [1.377, 9.165, 15.696], [1.211, 0.771, 16.587], [9.604, 9.854, 15.957], [9.114, 8.429, 12.1], [4.099, 6.619, 16.346], [1.308, 6.934, 15.817], [0.254, 5.469, 17.072], [7.357, 4.659, 14.582], [5.139, 2.587, 14.035], [6.377, 2.767, 15.647], [0.681, 4.432, 20.49], [9.465, 3.774, 14.4], [2.545, 7.871, 13.716], [5.538, 1.55, 18.976]]}, "structure_after_r2SCAN": {"cell_angstrom": [10.5, 10.5, 30.0], "elements": "O O Si O Si Si Si O O O O Si O O O O O O O Si O Si O Si O Si Si O O Si O Si O O O O O Si O O Si O Si Si O O Si O O O O Si Si O O O Si O Si O O O O O O O O Si O Si Si O O O O O Hf O O Hf Hf Hf O O Hf O O O O O Hf O O Hf Hf Hf Hf O O O O O Hf O Hf O O O Hf O O O O O O O Hf Hf Hf Hf Hf O Hf Hf O O O O O O Hf O O Hf O O O Hf O O Hf O O O O Rb O Eu Eu O O Eu O O Eu O O Eu O Eu O Rb", "tags": "101011100100100101101010100100100100001110111010000001001110011101100010112121111111211222211212121111211221211222221111112121111111211112211111111111111111111111", "positions_angstrom": [[3.745, 1.138, 10.031], [4.858, 1.587, 7.772], [5.923, 5.562, 10.244], [4.294, 5.002, 6.851], [8.222, 5.931, 14.838], [4.959, 0.343, 10.818], [4.168, 7.901, 10.188], [9.667, 4.363, 6.255], [8.791, 8.791, 8.398], [8.295, 7.196, 13.818], [9.619, 6.216, 7.918], [8.195, 3.984, 6.876], [4.929, 4.372, 10.711], [8.882, 0.385, 5.304], [7.023, 5.058, 6.52], [10.062, 4.659, 10.366], [2.601, 3.229, 6.039], [6.452, 0.938, 10.586], [8.387, 2.685, 10.994], [2.325, 1.642, 6.14], [5.255, 6.899, 10.902], [7.65, 1.052, 6.15], [2.754, 7.917, 10.99], [9.894, 7.629, 8.655], [6.515, -0.117, 15.544], [5.708, 5.776, 7.108], [1.197, 8.036, 6.379], [0.837, 6.38, 12.178], [0.794, 8.129, 7.976], [0.125, 5.529, 6.825], [3.962, 9.049, 15.73], [8.999, 10.402, 8.404], [2.305, 1.253, 7.743], [4.902, 9.337, 10.276], [0.942, 1.291, 5.397], [7.701, 0.554, 7.702], [5.988, 5.991, 8.695], [3.509, 1.893, 8.65], [8.436, 0.121, 12.226], [0.822, 8.922, 12.699], [3.599, 4.297, 11.663], [0.524, 9.231, 5.526], [5.076, 10.091, 16.242], [4.02, 1.786, 13.181], [0.575, 3.74, 12.546], [8.339, 3.732, 8.473], [0.782, 4.893, 11.453], [3.242, 3.494, 8.659], [4.696, 9.592, 7.216], [5.389, 7.23, 6.446], [7.774, 2.646, 6.097], [4.857, 0.524, 6.514], [4.173, 8.086, 7.123], [7.456, 5.135, 10.608], [3.883, 7.493, 8.617], [3.593, 0.827, 5.531], [8.571, 4.054, 10.078], [4.514, 0.446, 12.367], [1.84, 7.697, 12.328], [1.544, 5.079, 7.485], [6.196, 0.616, 5.616], [9.772, 5.498, 15.264], [3.732, 5.123, 13.031], [9.884, 7.606, 10.262], [0.556, 6.672, 5.758], [9.116, 0.518, 9.868], [2.275, 4.761, 10.809], [10.387, 0.167, 5.884], [2.803, 8.039, 6.263], [2.924, 4.26, 7.254], [8.034, 1.066, 11.0], [10.269, 0.291, 7.494], [5.607, 2.342, 21.284], [9.097, 0.658, 21.781], [6.68, 4.127, 22.731], [2.489, 8.733, 17.928], [2.405, 5.874, 23.708], [5.618, 5.899, 21.37], [2.794, 1.4, 14.175], [2.08, 5.924, 20.085], [7.424, 5.65, 18.068], [2.626, 2.082, 16.071], [2.974, 2.833, 17.99], [9.082, 7.501, 21.709], [10.09, 0.625, 23.486], [8.249, 2.387, 20.125], [8.761, 1.765, 15.161], [6.678, 0.627, 22.739], [8.876, 2.375, 23.833], [3.735, 7.625, 23.67], [7.568, 5.879, 22.113], [5.598, 9.196, 17.593], [3.053, 4.186, 15.883], [2.406, 9.371, 23.712], [4.684, 7.648, 21.832], [7.569, 2.376, 22.114], [2.361, 2.521, 19.861], [8.874, 5.869, 23.828], [8.267, 9.4, 20.201], [1.22, 7.672, 20.577], [3.779, 7.731, 19.896], [3.233, 0.627, 20.001], [10.092, 4.125, 23.473], [8.544, 7.479, 18.216], [9.38, 0.642, 19.72], [3.731, 0.623, 23.659], [0.654, 2.367, 22.77], [2.704, 5.889, 18.189], [7.569, 9.377, 22.116], [9.098, 4.127, 21.781], [3.167, 5.889, 21.855], [8.874, 9.371, 23.839], [0.653, 5.872, 22.772], [0.652, 9.371, 22.781], [6.678, 7.627, 22.74], [1.366, 4.12, 24.546], [4.694, 4.146, 21.834], [4.595, 0.609, 21.858], [4.214, 7.685, 17.763], [9.633, 4.034, 19.804], [4.256, 4.582, 17.724], [8.026, 5.526, 20.06], [10.091, 7.625, 23.482], [9.735, 7.84, 19.805], [3.733, 4.127, 23.658], [5.619, 9.422, 21.274], [0.617, 2.88, 16.004], [3.165, 9.37, 21.863], [7.454, 6.503, 16.167], [6.098, 3.872, 17.294], [3.263, 5.952, 14.777], [5.51, 6.156, 18.484], [1.365, 0.625, 24.555], [10.046, 0.967, 16.426], [10.625, 5.952, 19.176], [10.775, 9.653, 19.468], [10.854, 2.024, 19.34], [2.404, 2.372, 23.706], [1.364, 7.619, 24.553], [8.716, 0.479, 17.82], [2.296, 9.257, 19.826], [3.828, 4.154, 19.898], [8.995, 4.29, 17.906], [3.152, 2.417, 21.837], [4.486, 1.11, 16.48], [1.126, 1.042, 11.404], [3.371, 2.738, 12.03], [7.956, 8.814, 16.426], [1.718, 8.924, 15.416], [1.525, 0.501, 16.509], [9.922, 9.607, 15.706], [9.211, 8.439, 12.189], [4.486, 6.322, 16.246], [1.67, 6.685, 15.749], [0.683, 5.119, 16.972], [7.655, 4.447, 14.429], [5.23, 2.511, 13.909], [6.624, 2.434, 15.49], [1.179, 4.12, 20.4], [9.747, 3.504, 14.225], [2.792, 7.617, 13.634], [6.008, 1.263, 18.803]]}, "run_times": ["melt and quench of 2 cells with the learned potential PET-MAD, 64 runs (162 atoms): 2,958 to 5,435 s each on 4 vCPUs (AMD EPYC, Intel Xeon).", "r²SCAN relaxation in VASP, 127 runs (162 atoms): 1,085 to 6,194 s each on 16 vCPUs (AMD EPYC, Intel Xeon).", "HSE06 single point in VASP, 4 runs (162 atoms): 1,265 to 1,934 s each on 16 vCPUs (AMD EPYC, Intel Xeon)."]}